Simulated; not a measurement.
{"formula": "NaSr3PtO6", "space_group": "R-3c", "property": "relaxed structure and formation energy", "method": {"name": "r²SCAN", "program": "our DFT code", "known_error": "On oxides and halides in our tests, it missed measured formation enthalpies by 0.07 eV per atom and volumes by 1% on average. Its competing phases and elements may have used any of our builds. Put on one zero, their energies agreed within 0.13 meV per atom in nine of ten, but about one magnetic run in fifty ended in another state."}, "notes": ["A learned potential took the relaxation's first steps, and DFT finished it. No distortion of lower symmetry was looked for, except any that an order of spins or orbitals brings, so the crystal may be unstable against one.", "The values with spin–orbit coupling rest on a further run, with no atom moved and the spins started along c. All the others leave it out. In our tests on six compounds, our DFT code and VASP differed by 0.01 eV per atom on average in the coupling's effect on the formation energy.", "The hull is built from a list of measured and predicted phases of these elements, in the same method. Most of those were relaxed by a learned potential and then loosely by DFT, which in a few left the potential's cell as it was.", "In our tests the cohesive energies of 22 transition metals missed by 0.4 eV per atom on average, and a compound carries its elements' errors in proportion.", "The states at the Fermi level are averaged over about 0.1 eV.", "The formation energy is relative to bcc Na, fcc Sr (ferromagnetic in r²SCAN, unlike the real metal; the moments lower that metal by about 8 meV per Sr atom), fcc Pt and O₂ molecules.", "Our list of phases has no other structure of this formula, so none was compared.", "Without a U, r²SCAN can turn an insulating oxide or halide with moments into a metal.", "The magnetic orders were compared without spin–orbit coupling, which is strong on Pt, and can change which is lowest.", "r²SCAN can give a metal moments that are too large, or that the real one lacks, and can choose the wrong order."], "caution": "Some of these results are doubtful; see the notes after them.", "structure": {"cell": {"a": 9.624, "c": 11.558}, "sites": [["Na", "6a", 0, 0, 0.25], ["Sr", "18e", 0.3591, 0, 0.25], ["Pt", "6b", 0, 0, 0], ["O", "36f", 0.0233, 0.18, 0.3992]], "relaxed_in": "r²SCAN", "before_relaxation": {"source": "a calculated one from the Open Quantum Materials Database", "space_group": "R-3c", "cell": {"a": 9.624, "c": 11.583}, "sites": [["Na", "6a", 0, 0, 0.25], ["Sr", "18e", 0.3594, 0, 0.25], ["Pt", "6b", 0, 0, 0], ["O", "36f", 0.024, 0.1819, 0.3982]]}}, "values": {"formation_energy_eV_per_atom": -2.219, "energy_above_hull_meV_per_atom": 0, "cohesive_energy_eV_per_atom": 4.87, "band_gap_eV": 0.0, "states_at_fermi_level_per_eV_per_atom": 0.42, "unenhanced_sommerfeld_coefficient_mJ_per_K2_per_mol_of_atoms": 0.99, "density_g_per_cm3": 6.2, "volume_Å3_per_atom": 14.05, "magnetic_order": "ferromagnetic", "kind_of_order_is_decided_in_this_method": true, "net_moment_μB_per_formula_unit": 1.0, "formation_energy_with_spin_orbit_eV_per_atom": -2.237, "band_gap_with_spin_orbit_eV": 0.0, "states_at_fermi_level_with_spin_orbit_per_eV_per_atom": 0.34, "dimensions_of_bonding": 3, "is_polar": false, "nearest_neighbours_Å": {"Pt–O": 2.01, "Na–O": 2.37, "Sr–O": 2.53}, "neighbours": {"Na": "6 O at 2.37 Å [distorted NaO₆ trigonal prism]", "Sr": "8 O at 2.53 to 2.77 Å", "Pt": "6 O at 2.01 Å [PtO₆ octahedron]", "O": "1 Pt at 2.01 Å, 1 Na at 2.37 Å and 4 Sr at 2.53 to 2.77 Å"}, "shortest_distances_of_other_pairs_Å": {"Na–Pt": 2.89, "Sr–Pt": 3.24, "Na–Sr": 3.46, "Sr–Sr": 3.64}, "lowest_mixture_of_other_formulas": [{"formula": "NaSr11Pt3O18", "space_group": "P321", "share_of_atoms": 0.75, "formation_energy_eV_per_atom": -2.396, "structure_is_from": "the Materials Project"}, {"formula": "Na2PtO3", "space_group": "Fddd", "share_of_atoms": 0.136, "formation_energy_eV_per_atom": -1.335, "structure_is_from": "the Materials Project"}, {"formula": "SrO2", "space_group": "C2/c", "share_of_atoms": 0.068, "formation_energy_eV_per_atom": -2.097, "structure_is_from": "OQMD"}, {"formula": "Na2O2", "space_group": "P-62m", "share_of_atoms": 0.045, "formation_energy_eV_per_atom": -1.196, "structure_is_from": "the Materials Project"}], "energy_above_that_mixture_meV_per_atom": -43}, "notes_on_the_results": {"notes": ["Through its 6 O, Na shares faces with 2 Pt, edges with 9 Sr, and corners with 6 Sr. Through its 8 O, Sr shares faces with 4 Sr and 2 Pt, edges with 3 Na and 4 Sr, and corners with 2 Na, 4 Sr and 2 Pt. Through its 6 O, Pt shares faces with 2 Na and 6 Sr, and corners with 6 Sr.", "The SrO₂ in the mixture lies 9 meV per atom below a measured form, which is in space group I4/mmm (COD 1010114).", "The relaxed crystal is itself among the listed phases, one from OQMD.", "The Pt ions lie on a symmetry axis and, by a rough count from the net moment, may have their d level partly filled. Uniform strains that split it led to no clearly lower state, but no run started from a Jahn–Teller distortion that alternates from ion to ion. So r²SCAN could have missed a gap that needs such a distortion, or an order of the orbitals or charges.", "Its Fermi level lies about 0.3 eV below a gap of about 2.8 eV, with 2 holes between them for every 22 atoms."]}, "run_times": {"relaxation_and_ground_state": ["The learned potential PET-MAD, first guess at the structure, which DFT may not use (22 atoms): 15 s on 4 vCPUs (AMD EPYC).", "Our DFT code, r²SCAN single point, 4 runs (22 atoms): from 10 s (54 k-points, light settings) to 19 s (80 k-points, spin-polarised, light settings) on 4 vCPUs (Intel Xeon), summing to 58 s.", "Our DFT code, r²SCAN single point, 12 runs (spin-polarised): from 12 s (44 atoms, 3×3×3 k-mesh, light settings) to 8.0 min (88 atoms, 128 k-points) on 16 vCPUs, summing to 15 min.", "Our DFT code, r²SCAN relaxation, 5 runs (spin-polarised): from 21 s (22 atoms, 128 k-points, 5 steps) to 3.7 min (44 atoms, 72 k-points, 4 steps) on 16 vCPUs, summing to 9.2 min.", "Our DFT code, r²SCAN single point (22 atoms, 54 k-points, spin-polarised, light settings): 35 s on 16 vCPUs (Intel Xeon).", "Our DFT code, r²SCAN single point with band energies, 2 runs (22 atoms, 8×8×8 k-mesh, spin-polarised): 32 s (bands at 100 k-points) and 70 s (bands at 3 k-points) on 16 vCPUs.", "Our DFT code, r²SCAN single point with density of states (22 atoms, 54 k-points, 432-point k-mesh for the density of states, spin-polarised): 15 s on 16 vCPUs (AMD EPYC).", "Our DFT code, r²SCAN+SOC single point with density of states (22 atoms, 54 k-points, 432-point k-mesh for the density of states): 63 s on 16 vCPUs (Intel Xeon).", "Together these used 7.4 vCPU-hours."]}}